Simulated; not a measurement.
{"formula": "LaH2At", "space_group": "Pmmn", "property": "electric field gradients and quadrupole couplings", "method": {"name": "r²SCAN", "program": "dft", "known_error": "In our tests on 74 crystals, 83 quadrupole couplings of various elements lay typically 10% from the measured ones, and within 25% four times in five, though small ones can be far off."}, "notes": ["The gradients are for atoms at rest. Vzz is the tensor's principal value of largest size. A coupling is the size of eQVzz/h, for the isotope's tabulated quadrupole moment Q (Stone, IAEA, INDC(NDS)-0833, 2021).", "Spin–orbit coupling is left out, which can move the gradients at and beside At. In our tests it moved some heavy elements' by next to nothing, and Bi's in Bi₂Se₃ by over half.", "We haven't compared a gradient at At with measurement, so the known error doesn't cover it.", "Our tests had no ²H.", "The remaining notes are on the crystal's structure and ground state.", "Nearly all the compounds of At from which the hull is built are copies of like elements' compounds, so a missing competing phase is likelier than usual.", "Spin–orbit coupling, left out unless a result names it, is strong in At. In our r²SCAN tests it raised four astatides' formation energies by 0.2 eV per At atom, lowered KAtF₄'s by as much, and narrowed the astatides' gaps by up to 0.9 eV.", "The gap in r²SCAN is typically 20 to 30% too narrow, by our tests.", "With spin–orbit coupling a gap in r²SCAN is usually too narrow, so it needn't be nearer the real one than the gap without."], "values": {"sites": {"La": {"Vzz_1e21_V_per_m2": 17.9, "asymmetry": 0.2, "Vzz_axis": "along c", "isotope": "139La", "quadrupole_coupling_size_MHz": 89.0, "highest_NQR_line_MHz": 19.0}, "H": {"Vzz_1e21_V_per_m2": -0.34, "asymmetry": 0.23, "isotope": "2H", "quadrupole_coupling_size_MHz": 0.023, "highest_NQR_line_MHz": 0.019}, "At": {"Vzz_1e21_V_per_m2": 32.7, "asymmetry": 0.04}}}, "structure": {"origin_choice": 2, "cell": {"a": 4.115, "b": 6.48, "c": 5.988}, "sites": [["La", "2a", 0.25, 0.25, 0.1123], ["H", "4e", 0.25, 0.5591, 0.9108], ["At", "2b", 0.25, 0.75, 0.3927]], "relaxed_in": "r²SCAN", "starting_structure": "a guess, made by putting other elements into another crystal's structure, with its cell estimated from like compounds, by learned potentials and a fit to DFT's volumes"}, "ground_state": {"method": "r²SCAN", "program": "dft", "energy_above_hull_meV_per_atom": 24, "magnetic_order": "none"}, "run_times": {"this_property": ["r²SCAN single point with electric field gradients (8 atoms, 250 k-points): 19 s on 4 vCPUs (Intel Xeon)."]}}